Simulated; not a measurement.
{"formula": "SrCaS2", "space_group": "P4/mmm", "property": "spin–orbit splittings at the band edges", "method": {"name": "r²SCAN with spin–orbit coupling", "program": "dft", "known_error": "In our tests on 11 semiconductors with no atom heavier than tellurium, r²SCAN's split-off energies were typically 5% under the measured ones (in Carrier and Wei, arXiv:cond-mat/0403409), while its gaps are usually too narrow, and its spin splittings have had only one test against measurement (Sakano et al., arXiv:1205.3005)."}, "notes": ["The bands, and so the gap, were made self-consistent with spin–orbit coupling, with no atom moved.", "The crystal has an inversion, which with time reversal keeps every level twofold, so no band's spins are split.", "The remaining notes are on the crystal's structure and ground state.", "The gap in r²SCAN+rVV10 is typically 20 to 30% too narrow, by our tests."], "caution": "The crystal's structure or ground state is in some doubt; see the notes after the results.", "values": {"r²SCAN_gap_without_the_coupling_eV": 2.83, "r²SCAN_gap_with_the_coupling_eV": 2.79, "valence_top_at": "Γ", "conduction_bottom_at": "M", "valence_split_off_energy_eV": 0.1, "valence_spin_splitting_meV": 0, "valence_spin_splitting_coefficient_α_eV_Å": 0, "conduction_spin_splitting_meV": 0, "conduction_spin_splitting_coefficient_α_eV_Å": 0}, "structure": {"cell": {"a": 4.144, "c": 5.858}, "sites": [["Sr", "1a", 0, 0, 0], ["Ca", "1d", 0.5, 0.5, 0.5], ["S", "1b", 0, 0, 0.5], ["S", "1c", 0.5, 0.5, 0]], "relaxed_in": "r²SCAN+rVV10", "starting_structure": "a calculated one from the Materials Project"}, "ground_state": {"method": "r²SCAN+rVV10", "program": "dft", "energy_above_hull_meV_per_atom": 32, "magnetic_order": "none"}, "notes_on_the_results": {"notes": ["Without the coupling, the valence edge at Γ has three levels within 6.4 meV. With it, the second pair of levels there lies 6.1 meV lower than the first, and the third 107 meV lower. That fits one threefold level which the crystal field has split, with a split-off energy of 104 meV, though the levels' orbitals weren't examined.", "Without the coupling, the conduction edge isn't a threefold level that lies clear of the other bands, so it gets no split-off energy.", "The remaining notes are on the crystal's structure and ground state.", "Another structure of this formula, one from Alexandria in space group R-3m, lies 20 meV per atom below the crystal."]}, "run_times": {"this_property": ["r²SCAN single point, 2 runs (4 atoms): 4 s (392 k-points) and 6 s (96 k-points) on 4 vCPUs (Intel Xeon).", "r²SCAN single point with band energies, 2 runs (4 atoms, 96 k-points): 4 s (bands at 13 k-points) and 7 s (bands at 78 k-points) on 4 vCPUs (Intel Xeon 6975P-C).", "r²SCAN+SOC single point with band energies (4 atoms, 96 k-points, with a search for the band edges over many further k-points): 5 s on 16 vCPUs (AMD EPYC).", "Together these used 2.7 vCPU-minutes."]}}